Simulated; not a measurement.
{"formula": "La2CoO4", "space_group": "I4/mmm", "property": "Bader charges", "method": {"name": "r²SCAN+U (U = 2.3 eV on Co), with Bader's analysis of the density", "program": "our DFT code", "known_error": "In our tests on over 100 crystals, our DFT code's and VASP's mean charges of an element differed by 0.01 e in the median, and by about 0.3 e at most, in perchlorates, where our DFT code's match a calculation with all the electrons."}, "notes": ["A Bader charge is not an oxidation state: in a salt it's usually smaller, and in an alloy it also counts how the atoms share the space.", "Our own script averages the atoms' charges, and gives any maximum of the density on a bond between two like atoms of a non-metal or metalloid to those atoms.", "The remaining notes are on the crystal's structure and ground state.", "A real form can lie above another if it is made at high pressure or temperature. DFT can also misrank two forms, as r²SCAN puts rutile above anatase, and hcp Co above bcc.", "In our tests on oxides, the gap in r²SCAN with a U missed measured ones by 0.5 eV on average, and was about as often too wide as too narrow.", "r²SCAN+U can choose the wrong magnetic order, or give one to a crystal that really has none."], "caution": "The crystal's structure or ground state is in some doubt; see the notes after the results.", "structure": {"cell": {"a": 3.885, "c": 12.712}, "sites": [["La", "4e", 0, 0, 0.3623], ["Co", "2a", 0, 0, 0], ["O", "4c", 0, 0.5, 0], ["O", "4e", 0, 0, 0.1811]], "relaxed_in": "r²SCAN+U (U = 2.3 eV on Co)", "starting_structure": "a calculated one from the Materials Project"}, "values": {"mean_charges_e": {"La": 2.1, "Co": 1.32, "O": -1.38}, "mean_basin_volumes_Å3": {"La": 18.2, "Co": 8.2, "O": 12.8}}, "ground_state": {"method": "r²SCAN+U", "program": "our DFT code", "energy_above_hull_meV_per_atom": 26, "magnetic_order": "antiferromagnetic"}, "notes_on_the_results": {"notes": ["The remaining notes are on the crystal's structure and ground state.", "Another structure of this formula, one from the Materials Project in space group Cmce, lies 13 meV per atom below the crystal."]}, "run_times": {"this_property": ["Our DFT code, r²SCAN+U single point with Bader charges (14 atoms, 200 k-points, spin-polarised): 11 s on 16 vCPUs (AMD EPYC)."]}}